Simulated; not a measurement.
{"formula": "Ca2AlGeP", "space_group": "P2_1/m", "property": "refractive index and optical absorption", "method": {"name": "r²SCAN by independent particles, moved to HSE06's gap, without excitons, local fields, phonons or spin–orbit coupling", "program": "dft", "known_error": "In our tests on 54 crystals with direct gaps over 1.2 eV, it missed the refractive index measured below the gap by 3% on average, while Abbe numbers were about a quarter too high, and absorption near the edge was often only half the measured."}, "caution": "The crystal's structure or ground state is in some doubt; see the notes after the results.", "values": {"refractive_index_at_long_wavelengths": 3.4, "electronic_permittivity": 11.5, "refractive_index_at_589_nm": 4.05, "refractive_index_at_589_nm_by_polarisation": {"along b": 3.97, "at 40° from c": 4.07, "at 44° from a": 4.18}, "birefringence_at_long_wavelengths": 0.386, "birefringence_at_589_nm": 0.217, "abbe_number": null, "onset_of_direct_absorption_at_1_per_μm_eV": 1.24, "onset_above_band_gap_eV": 0.8, "onset_of_direct_absorption_at_10_per_μm_eV": 1.86, "direct_absorption_at_589_nm_per_μm": 22, "efficiency_of_an_ideal_solar_cell_0.5_μm_thick_by_direct_absorption_percent": 7.9}, "structure": {"cell": {"a": 6.63, "b": 4.219, "c": 8.521, "beta": 94.52}, "sites": [["Ca", "2e", 0.1444, 0.25, 0.3533], ["Ca", "2e", 0.2387, 0.25, 0.915], ["Al", "2e", 0.5215, 0.25, 0.636], ["Ge", "2e", 0.699, 0.25, 0.3742], ["P", "2e", 0.7692, 0.25, 0.8594]], "relaxed_in": "r²SCAN", "starting_structure": "a calculated one from the Alexandria database"}, "ground_state": {"method": "r²SCAN", "program": "dft", "energy_above_hull_meV_per_atom": 36, "magnetic_order": "none"}, "notes_on_the_results": {"notes": ["Every transition is moved up by 0.17 eV, which makes the least direct gap 0.44 eV, as in HSE06. That is also its band gap.", "The transition across r²SCAN's least direct gap, at Γ, is forbidden or nearly so: its Kane energy 2|p|²/m is under 0.01 eV. The first transition at that point whose mean Kane energy is 1 eV or more lies 1.45 eV higher.", "Direct absorption that is under 1 per μm, but can still matter in a thick piece, begins at the least direct gap of 0.44 eV.", "Some polarisation reaches 1 per μm at 0.83 eV, and at 1.51 eV all of them do, a spread of 0.68 eV. The first polarisation lies along b and the last at 3° from a, 90° apart.", "Up to 7 eV, the mean ε₂, smoothed, has a peak of 19 at 3.4 eV.", "Light of 589 nm lies above the direct gap, so the index there is the real part of a complex one, which we haven't tested and which can change fast with the wavelength. The mean index doesn't rise from 656 nm to 486, where it is 4.23 and 3.93, so it has no Abbe number.", "Sunlight (AM1.5G) offers 66.8 mA/cm² above the band gap of 0.44 eV, of which a film 500 nm thick on a mirror, with no reflection at its front, absorbs 47.1. With only the radiative loss of a perfect absorber with that gap, a film's efficiency would be 7.9%.", "The onsets share the error of HSE06's gap. In our tests on 27 semiconductors to which it gave under 1 eV, HSE06 missed the measured gap by 0.2 eV on average.", "The remaining notes are on the crystal's structure and ground state.", "In r²SCAN, a gap as narrow as this crystal's is often half the real one, or less."]}, "run_times": {"this_property": ["HSE06 single point with band energies, 2 runs (10 atoms, 72 k-points): 19 s (bands at 3 k-points) and 36 s (bands at 5 k-points) on 16 vCPUs (AMD EPYC).", "r²SCAN single point with independent-particle optics, 2 runs (10 atoms, 140 k-points): 19 s (1 k-point for the optics, 33 empty bands) and 6.6 min (65 empty bands) on 4 vCPUs (AMD EPYC).", "Together these used 42 vCPU-minutes."]}}